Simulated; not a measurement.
{"formula": "La4RuSn", "space_group": "C2/c", "property": "magnetic moments under pressure", "method": {"name": "r²SCAN, from cells of slightly less and more volume with the shape and atoms relaxed, at 0 K", "program": "dft", "known_error": "In our tests of r²SCAN on three strongly magnetic metals, the net moment's fall with pressure was within 12% of the measured one in two of them, but three times too small in YFe₂, and in 29 crystals whose d ln m/d ln V was 1 or more, another meta-GGA found no magnetic order in half, and typically differed by a factor of two in the rest."}, "notes": ["The values leave out spin–orbit coupling."], "caution": "Some of these results are doubtful; see the notes after them.", "values": {"log_moment_slope_with_log_volume": 2.44, "hydrostatic_bulk_modulus_GPa": 32.7}, "structure": {"cell": {"a": 9.12, "b": 14.634, "c": 6.417, "beta": 117.4}, "sites": [["La", "8f", 0.1126, 0.183, 0.0736], ["La", "8f", 0.2307, 0.4353, 0.3464], ["Ru", "4e", 0, 0.0074, 0.25], ["Sn", "4e", 0, 0.6227, 0.25]], "relaxed_in": "r²SCAN", "starting_structure": "a calculated one from the Alexandria database"}, "ground_state": {"method": "r²SCAN", "program": "dft", "energy_above_hull_meV_per_atom": 69, "magnetic_order": "ferromagnetic", "kind_of_order_is_decided_in_this_method": false}, "notes_on_the_results": {"notes": ["With 2% less and more volume (steps of 0.02 in ln V), and the shape and atoms relaxed, in the same magnetic order, the pressure changes by +0.69 and −0.62 GPa, which is a bulk modulus of 32.7 GPa. Each 1% of volume changes a by 0.39%, b by 0.38% and c by 0.42%, and the angles too.", "The integral of the spin density's size, which is 0.17 μB per atom, changes by −4.46% when squeezed and by +5.32% when stretched, so d ln m/d ln V is 2.44. The net moment changes by −0.037 and +0.076 μB per formula unit.", "Its elastic constants give a hydrostatic bulk modulus of 30.5 GPa instead, so the modulus and any slopes are rough.", "The remaining notes are on the crystal's structure and ground state.", "The magnetic order is undecided, since a rougher run with opposed spins, which are slight within the atomic spheres, ended near or below parallel spins and wasn't followed up. DFT often gives a metal weak moments that the real one lacks, so this one's may not be real."]}, "run_times": {"this_property": ["r²SCAN relaxation in a fixed cell, 9 runs (12 atoms, 240 k-points, spin-polarised): from 4.2 min (3 steps) to 6.5 min (4 steps) on 16 vCPUs (Intel Xeon), summing to 46 min."]}}